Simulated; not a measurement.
{"formula": "RbKS", "space_group": "Pnma", "property": "point defect", "of": {"defect": "P on S's site"}, "method": {"name": "HSE06 supercell at one k-point, with the atoms held where r²SCAN+rVV10 left them after a search in PBEsol, and corrected for its size", "program": "VASP 6.6.1, with our DFT code for the band gap and the permittivities, and pydefect 0.10.1 for the correction"}, "notes": ["Charges from +3 to −1 were calculated, in a supercell of 48 atoms whose images lie 12.4 Å apart. There, at one mean-value k-point, away from Γ, VASP relaxed 20 defect structures with PBEsol, and then, with r²SCAN+rVV10, the best at each charge that the defect held. A relaxation stops, often at its first step in the second functional, once it is predicted to gain under 4 meV more in the first or 8 meV in the second, and that gain is counted. One that runs out of steps may have up to 50 meV left. The size correction (after Kumagai and Oba) uses a static permittivity of 7.3 to 8.0 by axis.", "Only the nearest neighbours are listed, so longer bonds may be left out.", "The remaining notes are on the crystal's structure and ground state.", "The gap in r²SCAN+rVV10 is typically 20 to 30% too narrow, by our tests."], "caution": "Some of these results are doubtful; see the notes after them.", "values": {"host_band_gap_eV": 3.41, "stable_charges": [2, 0, -1], "transition_levels": [{"charges": "+2/0", "above_valence_band_eV": 0.93, "below_conduction_band_eV": 2.48}, {"charges": "0/-1", "above_valence_band_eV": 2.13, "below_conduction_band_eV": 1.28}]}, "structure": {"cell": {"a": 8.135, "b": 4.977, "c": 9.38}, "sites": [["Rb", "4c", 0.0209, 0.25, 0.1821], ["K", "4c", 0.1502, 0.25, 0.576], ["S", "4c", 0.2635, 0.25, 0.8923]], "relaxed_in": "r²SCAN+rVV10", "starting_structure": "a calculated one from the Materials Project"}, "ground_state": {"method": "r²SCAN+rVV10", "program": "our DFT code", "energy_above_hull_meV_per_atom": 0, "magnetic_order": "none"}, "notes_on_the_results": {"notes": ["VASP then ran HSE06 on five of the defect's structures and on the perfect cell, with the atoms held. Those are the states that were stable in r²SCAN or might become so, and the hybrid hasn't tested any other charge. The valence-band top is the perfect cell's highest level, moved by r²SCAN's step from its k-point to the true top, and the gap of 3.4 eV is HSE06's by our DFT code.", "As the Fermi level rises through the gap, the defect's charge goes from +2 to 0, then −1. (+2/0) lies 0.93 eV above the valence-band top and 2.48 eV below the conduction-band bottom. It takes more than one electron at once (negative U), and there the charge +1 lies 0.30 eV higher. (0/−1) lies 2.13 eV above the valence-band top and 1.28 eV below the conduction-band bottom.", "Counting from the valence-band top, the study from r²SCAN+rVV10's energies, in the same gap, has (+3/+2) at 0.09 eV; (+2/0) at 0.81 eV; (0/−1) at 2.12 eV.", "At a charge of −1, it has 4 K at 3.15 to 3.20 Å and 5 Rb at 3.37 to 3.55 Å, where S had 4 K at 3.11 to 3.16 Å and 5 Rb at 3.36 to 3.63 Å. At a charge of 0, with one unpaired electron and 75% of the atoms' spin on one P, it has 4 K at 3.19 to 3.21 Å and 5 Rb at 3.45 to 3.64 Å, where S had 4 K at 3.11 to 3.16 Å and 5 Rb at 3.36 to 3.63 Å. At a charge of +2, with one unpaired electron and 63% of the atoms' spin on one P, it has 1 S at 2.14 Å, 2 K at 3.14 Å and 2 Rb at 3.31 Å, where S had 4 K at 3.11 to 3.16 Å and 5 Rb at 3.36 to 3.63 Å (of which 3 Rb are now 4.53 to 4.73 Å away and 2 K are now 3.36 to 3.43 Å away), and lies 1.5 Å off the site, and one S atom has moved 1.3 Å towards the defect's site.", "HSE06 often makes so wide a gap too narrow, by a few tenths of an eV or, in the widest, by over 2 eV, so levels may lie further from one edge or both than is given, and one just inside the true gap may be missed.", "The remaining notes are on the crystal's structure and ground state.", "Learned potentials relaxed some other structures of this formula and put them higher, and DFT didn't calculate them, so one may still be lower."], "on_the_method": {"known_error": "Only two deep acceptors' levels were checked, which were 0.06 and 0.13 eV deeper than measured."}}, "run_times": {"this_property": ["Our DFT code, r²SCAN single point, 2 runs (12 atoms): 12 s (24 k-points) and 26 s (108 k-points) on 4 vCPUs (AMD EPYC).", "Our DFT code, r²SCAN single point with band energies (12 atoms, 24 k-points, bands at 54 k-points): 8 s on 16 vCPUs (AMD EPYC).", "Our DFT code, r²SCAN single point with band energies (12 atoms, 24 k-points, bands at 4 k-points): 13 s on 4 vCPUs (AMD EPYC).", "Our DFT code, HSE06 single point (12 atoms, 45 k-points): 69 s on 16 vCPUs (AMD EPYC).", "Our DFT code, r²SCAN single point with band energies (12 atoms, 54 k-points, bands at 4 k-points): 10 s on 4 vCPUs (AMD EPYC).", "Our DFT code, r²SCAN DFPT Γ-point phonons, permittivity and Born charges with their ground state (12 atoms, 54 k-points, further k-points of its own for the field's response): 37 s on 16 vCPUs (AMD EPYC).", "pydefect, finite-size charge corrections, 26 runs: 2 to 3 s each on 4 vCPUs, summing to 59 s.", "Its runs, timed or not, include those on the perfect crystal, and the semilocal search for the defect's structures."]}}